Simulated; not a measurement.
{"film": "amorphous In–Ga–Zn oxide (In:Ga:Zn = 3:2:1)", "defect": "an oxygen vacancy", "method": "Plane-wave PAW DFT in VASP 6.6.1, with the potentials In_d, Ga_d_GW, Zn, O and H, at 450 eV, in a periodic amorphous cell of about 72 metal atoms, made self-consistent at the one k-point (¼, ¼, ¼). Each run begins with a rough one in PBEsol, which in a charged cell gives a BRMIX warning, as it starts from neutral atoms. Every run is a single point at a structure that r²SCAN relaxed in our DFT code, in a cell that a learned potential had quenched. A defect's structure is a minimum from a search about one site. It needn't be the lowest there, nor its charge the stable one. The cell has one defect for about 100 O, and a uniform background cancels any charge. Its O are matched to the perfect film's by the least movement, which also names any vacant site, and a distance from the defect is from the nearest of that site and its H. r²SCAN and LAK are meta-GGAs, and HSE06 is a screened hybrid. A shift is a core electron's binding energy, as XPS sees it, less its element's mean in the perfect cell. An initial-state shift has no hole, and is that of the depth of r²SCAN's 1s level, for the metals too. A shift with the hole comes from the cost in total energy of taking an electron from one atom's O 1s, In 3d, Ga 2p or Zn 2p shell and out of the cell, while the valence electrons relax, without spin, and the atoms and the other core electrons are held. That cost less the 1s level's depth is set against its mean over eight O, or two atoms of that metal, drawn at random from the perfect cell, and the difference is added to the initial-state shift. A defect's cell is aligned with the perfect one on the levels of the half of the atoms that lie furthest from the defect. The atoms described are any hydroxyl's O, the nearest metal to any H on metal and, where electrons are trapped, the nearby metal or pair of metals whose spheres gain most s electrons in r²SCAN. Beside an H, those must also match the metals that hold the electrons in our DFT code. If that leaves no O or no metal, the most changed one is added, which is that within 4 Å whose 1s level the defect moves most, up or down. In, Ga and Zn count as bonded to O within 2.65, 2.35 and 2.5 Å, and to H within 2.45, 2.2 and 2.25, and H to O within 1.3.", "film's_making": "The film is modelled by 8 cubic, periodic and stoichiometric cells of 174 atoms, with no surface and no hydrogen of their own. A learned potential cooled each from a melt, at 10 K/ps from 1,900 to 700 K, at no pressure. r²SCAN relaxed the cells to zero pressure, though a cube keeps a shear stress of about 1 GPa, and aged them: it put a vacancy (neutral, and +2) or a proton at each O, or a hydride beside each metal atom, relaxed, undid that and relaxed again, and kept any form that was over 0.04 eV lower with no O–O or metal–metal bond. A wider search can still find lower ones. A sputtered or ALD film isn't made so, and its structure may differ.", "known_errors": "An initial-state shift can have the wrong sign beside a defect: in our first 450 or so defects, r²SCAN's hole added 0.4 to 1.0 eV at a hydroxyl, and took 0.3 to 1.0 eV from a metal with trapped electrons, 0.2 ± 0.1 from a hydride's metal and 0.1 ± 0.2 from an O beside a vacancy. Beside a charged defect that was alone, with no free carriers, the shifts would be roughly 0.2 eV higher for each positive charge and lower for each negative one, which can be 100% of them, and that isn't added. The few drawn atoms leave the zero of the shifts with a hole unsure by about 0.04 eV, or 8% of a shift of 0.5 eV. In five defects' cells, a cutoff of 600 eV or four k-points moved r²SCAN's shifts by at most 0.01 eV, or 2% of their mean size. Between gases, such shifts were within about 5% of those of PySCF with all electrons, though each metal had only two or three gases. No larger cell was tried, and no second code has repeated a film.", "lab_check": "Against hydroxyls' measured O 1s shifts in eight crystalline hydroxides and oxyhydroxides, r²SCAN's were 14% (0.16 eV) off on average, mostly too small, which passes our bar of 25%. LAK's and HSE06's were 12% off. In amorphous InGaZnO₄, ZnGa₂O₄ and ZnAl₂O₄, seven separations of O 1s from a metal's line, less the same in that metal's own oxide, were 92% (0.23 eV) off in r²SCAN, which misses that bar, though the sources themselves scatter by 0.1 to 0.3 eV. The shifts of metal–metal bonds in GaSe and InSe had the right sign and were 33% too small, but are too few for a test. No shift at a vacancy or a hydride was checked.", "series": "XPS shifts: oxygen vacancies in amorphous In–Ga–Zn oxide (In:Ga:Zn = 3:2:1)", "cell": {"name": "cell 4, site 167", "atoms_with_no_defect": "In36 Ga24 Zn12 O102", "side_Å": 13.03, "film's_density_g/cm³": 6.15}, "charge": "+2", "metals_about_the_vacant_site_in_the_perfect_film": "In2GaZn", "atoms_within_4_Å_of_the_defect_or_described_below,_by_their_numbers_in_this_cell,_xyz_in_Å": "the vacant site: 0.00 0.00 0.00; O 94: 0.83 1.95 -0.14; In 10: -2.22 -0.40 -0.82; In 21: 1.90 0.75 -1.52; Ga 43: 0.58 1.91 1.70; O 156: -1.28 -2.14 0.92; O 112: -1.50 1.06 -2.19; O 163: -0.05 0.56 2.80; Zn 60: -0.39 -1.49 2.50; Zn 63: 0.00 -2.96 -0.34; O 159: 1.06 -0.71 -2.70; O 105: -1.45 -2.04 -1.79; O 160: -3.08 0.40 0.93; O 165: -1.21 2.74 1.28; O 121: 1.89 -2.77 0.25; O 138: 3.50 0.47 -0.35; Zn 69: -0.10 0.83 -3.59; O 154: 2.43 1.60 2.31; In 17: -0.38 3.67 -0.59; O 129: 1.46 -1.76 3.05", "atoms": [{"line": "O 1s of atom 156", "is": "the most changed O within 4 Å", "neighbours_(and_how_many_O_each_metal_has)": "Ga at 1.90 Å (5 O), Zn at 1.93 Å (4 O), Zn at 1.97 Å (5 O), In at 2.64 Å (5 O)", "from_the_defect_Å": 2.66, "in_the_perfect_film": "Ga at 1.82 Å (5 O), Zn at 1.91 Å (4 O), Zn at 1.93 Å (5 O)", "moved_from_there_Å": 0.26, "initial-state_shift_in_r²SCAN_eV": 0.18, "of_which_the_change_from_the_perfect_film_eV": 0.41, "shift_with_the_hole_eV": {"r²SCAN": 0.13, "LAK": 0.11, "HSE06": 0.1}}, {"line": "In 3d of atom 10", "is": "the most changed metal within 4 Å", "neighbours": "O at 2.05, 2.11, 2.13, 2.13 and 2.64 Å; nearest metal In at 3.21 Å", "from_the_defect_Å": 2.4, "in_the_perfect_film": "O at 2.11, 2.13, 2.16, 2.16 and 2.21 Å; nearest metal Zn at 3.03 Å", "moved_from_there_Å": 0.27, "initial-state_shift_in_r²SCAN_eV": 0.49, "of_which_the_change_from_the_perfect_film_eV": 0.33, "shift_with_the_hole_eV": {"r²SCAN": 0.44, "LAK": 0.42, "HSE06": 0.49}}], "other_atoms_within_4_Å": {"columns": "the atom (and its neighbours), its distance from the defect in Å, its initial-state shift in r²SCAN, and the change in that from the perfect film, in eV", "rows": ["O 94 (In2Ga, was In3Ga) 2.12 0.08 -0.23", "In 21 (5 O) 2.55 -0.02 0.04", "Ga 43 (5 O) 2.62 -0.12 -0.15", "O 112 (InGaZn) 2.86 0.18 0.11", "O 163 (In2GaZn) 2.86 0.22 0.20", "Zn 60 (4 O) 2.94 0.04 0.18", "Zn 63 (5 O) 2.98 -0.06 -0.07", "O 159 (In3Zn) 2.98 -0.28 0.17", "O 105 (In3Zn) 3.08 0.07 -0.03", "O 160 (In3Zn) 3.24 0.17 0.11", "O 165 (InGa2Zn) 3.26 0.04 -0.13", "O 121 (GaZn2) 3.37 -0.40 0.03", "O 138 (In2Ga) 3.55 0.16 0.06", "Zn 69 (5 O) 3.68 -0.01 0.03", "O 154 (In2Ga2) 3.71 0.26 0.11", "In 17 (5 O) 3.73 0.45 0.02", "O 129 (In2Zn2) 3.81 -0.09 0.23"]}, "initial-state_shifts_in_r²SCAN_of_the_cell's_101_O": {"mean_change_from_the_perfect_film_of_the_12_within_4_Å_eV": 0.09, "greatest_eV": {"here": 0.89, "at_the_same_sites_in_the_perfect_film": 0.91}, "number_over_+0.8_eV": {"here": 1, "at_the_same_sites_in_the_perfect_film": 1}}, "rough_addition_to_the_shifts_beside_the_defect_if_it_were_alone,_with_no_background_or_free_carriers,_as_a_point_charge_in_the_film's_calculated_static_permittivity_eV": 0.37, "mean_seconds_for_one_hole_on_16_vCPUs,_with_the_last_two_starting_from_r²SCAN's_orbitals": {"the start in PBEsol": 200, "r²SCAN": 288, "LAK": 421, "HSE06": 2210}, "run_times": ["r²SCAN ground state, with core levels and field gradients, in VASP, 2 runs (173 to 174 atoms): 548 to 652 s each on 16 vCPUs (AMD EPYC, Intel Xeon).", "single points with a core hole in r²SCAN, then LAK, then HSE06, in VASP, 2 runs (173 atoms): 2,941 to 3,302 s each on 16 vCPUs (AMD EPYC, Intel Xeon).", "LAK ground state, with core levels and field gradients, in VASP (173 atoms): 1,005 s on 16 vCPUs (AMD EPYC).", "HSE06 ground state, with core levels and field gradients, in VASP (173 atoms): 3,390 s on 16 vCPUs (AMD EPYC)."]}